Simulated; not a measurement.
{"formula": "Ti2Zn", "space_group": "Cmcm", "property": "magnetic ground state among collinear orders", "method": {"name": "r²SCAN", "program": "dft", "known_error": "On metals with no moment on V to Ni or in an f shell in our tests, it told rightly whether a magnet has a net moment or is an antiferromagnet in 4 of 7, gave moments to 7 of 18 that have no magnetic order, and made weak magnets' moments several times too large. Its competing phases and elements may have used any of our builds. Put on one zero, their energies agreed within 0.13 meV per atom in nine of ten, but about one magnetic run in fifty ended in another state."}, "notes": ["The moments are spins alone, and a site's is that within a sphere whose radius is about 0.4 of its atom's shortest bond.", "A label such as Ti1 counts that element's sites, in the structure's order.", "r²SCAN can give a metal moments that are too large, or that the real one lacks, and can choose the wrong order."], "caution": "Some of these results are doubtful; see the notes after them.", "values": {"magnetic_order": "antiferromagnetic", "kind_of_order_is_decided_in_this_method": true, "net_moment_μB_per_formula_unit": 0.0, "site_moments_μB": {"Ti1": [0.55, -0.55], "Ti2": [0.34, -0.34]}, "list_of_orders": [{"order": "the ground state's order (spins opposed in none of the Ti1–Ti2 pairs at 2.81 Å, none of the Ti2–Ti2 pairs at 2.82 Å, all at 2.85 Å and all of the Ti1–Ti1 pairs at 3.98 Å)", "energy_meV_per_magnetic_atom": -6.7}, {"order": "spins opposed in none of the Ti1–Ti2 pairs at 2.81 Å, none of the Ti2–Ti2 pairs at 2.82 Å, all at 2.85 Å and none of the Ti1–Ti1 pairs at 3.98 Å", "energy_meV_per_magnetic_atom": -4.7}, {"order": "spins opposed in half of the Ti1–Ti1 pairs at 3.98 Å (0.5 μB on only half of the Ti)", "energy_meV_per_magnetic_atom": -2.7}, {"order": "spins opposed in all of the Ti1–Ti2 pairs at 2.81 Å, none of the Ti2–Ti2 pairs at 2.82 Å, none at 2.85 Å and all of the Ti1–Ti1 pairs at 3.98 Å", "energy_meV_per_magnetic_atom": -2.5}, {"order": "parallel spins (0.2 to 0.5 μB on Ti)", "energy_meV_per_magnetic_atom": 0}]}, "structure": {"cell": {"a": 2.815, "b": 14.898, "c": 4.594}, "sites": [["Ti", "4c", 0, 0.1101, 0.25], ["Ti", "4c", 0, 0.7821, 0.25], ["Zn", "4c", 0, 0.4486, 0.25]], "relaxed_in": "r²SCAN", "starting_structure": "a calculated one from the Open Quantum Materials Database"}, "ground_state": {"method": "r²SCAN", "program": "dft", "energy_above_hull_meV_per_atom": 31}, "notes_on_the_results": {"notes": ["By their coarse meshes of k-points, the list's energies can be several meV off.", "The crystal lies 31 meV per atom above another structure of this formula, one from the Materials Project in space group I4/mmm.", "Spins are parallel out to 2.81 Å, and opposed in all of the Ti2–Ti2 pairs at 2.86 Å and in all of the Ti1–Ti2 pairs at 2.92 Å. The spins form (010) layers 1.0 to 3.3 Å apart, two up and two down.", "This is the lowest state found from 20 collinear starts. The list's distances and energies, per Ti, are from rougher runs with fewer k-points, on the structure relaxed from parallel spins. With the two compared states relaxed and with the full k-points, this state lies 7.0 meV per Ti below parallel spins. The list leaves out the state without moments, which lies at +4.5."]}}